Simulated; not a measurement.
{"step": "CCHCHCHCO* + O* → CCHCCHCO* + OH*", "face": "Co(0001)", "about": "Part of a network of reactions for the thermal atomic layer deposition of Co on itself. The slab was cut from the crystal at rev-vdW-DF2's lattice (a = 2.478, c = 4.003 Å), and is 6.0 Å thick, with its lowest 50% of atoms held. It's a magnet in rev-vdW-DF2, with up to 1.7 μB on an atom, and the learned potentials that proposed its structures take no spin. In rev-vdW-DF2's tests of this slab with Cl, CO and an adatom, a finer k-mesh than the energies' moved an energy of adsorption by up to 0.02 eV (1.2%), a wider cell (where the site was the same) by 0.01 eV (0.7%), and more held layers by 0.02 eV (0.9%), where the percentages are of those energies' mean size. r²SCAN+rVV10 makes the clean slab a stronger magnet than rev-vdW-DF2 does (1.80 μB an atom against 1.67), and can stand apart on it: counted from CH₄ and H₂, it puts a C atom 0.67 eV higher, against at most 0.13 on the pure metals without spin.", "method": "Plane-wave PAW DFT in our DFT code. rev-vdW-DF2 made the structures and vibrations, from starts that learned potentials proposed, and r²SCAN+rVV10, optB88-vdW and RPBE are single points on those structures. optB88-vdW is close kin to rev-vdW-DF2, so their agreement shows little, and RPBE has no dispersion, so it binds large fragments too weakly. A star marks what is adsorbed. Each fragment is alone in its cell on a clean face, where a film that grows is crowded and rough. Energies are electronic, with no zero-point energy unless they say so. The slab is Co64, with its lowest 32 atoms held, in a cell of 0.85 nm² by 22.5 Å, with a dipole correction. Its k-mesh is 2×2 shifted for structures and 3×3 shifted for energies, which are extrapolated from a Gaussian smearing of 0.2 eV. Each energy had a search for lower electronic states. rev-vdW-DF2's also tested for a magnet, and the other methods have spin only where it found one. Wavenumbers are with the slab held still, so by the reduced mass the stretch of a bond to one of its atoms is too low, by up to about half where that atom is much the lighter. Reactants and products are each at their lowest found, and apart, from runs that aren't among those timed here. Atoms count as bonded within 1.22 times the sum of their covalent radii plus 0.1 Å, and hollows of different stacking aren't told apart.", "search": "The learned potential PET-MAD began 18 scans and 40 guesses with the bonds half made, and refined the lowest, which it also tried at 24 other places. Another learned potential climbed from 32 copies of the lowest tops. DFT tried 2 of the lowest paths, and a lower one may exist. Moves between sites and conformers are taken to be faster than the step. One calculator jumped between all these structures, which is the likely cause of any warning on its trajectory's energy.", "known_errors": ["Against 15 barriers of small molecules on Ru, Rh, Ir and NiAl, derived from measurements (three are those of functionals that match molecular beams, one of them RPBE), the mean absolute error was 0.41 eV (46% of the mean size) in rev-vdW-DF2, 0.50 (55%) in r²SCAN+rVV10, 0.35 (39%) in optB88-vdW and 0.16 (18%) in RPBE. On average rev-vdW-DF2 put the 7 from the gas 0.56 eV (77%) too low, the 5 splittings on the surface 0.29 eV (31%) too low and the 3 recombinations 0.28 eV (22%) too high. In rev-vdW-DF2, 29 differences between them of over 0.2 eV (0.87 on average) were 58% off, and 86% had the right sign. So rev-vdW-DF2 missed our pass mark (0.2 eV and 25%, with differences under 50% off and 85% right in sign). RPBE met it. Trends between faces are barely tested. No measured case had a halogen, a precursor or a large ligand, or was on Mo or a silicide.", "A random 162 steps were searched again on PET-MAD alone, about three times as hard and from another seed. In rev-vdW-DF2 its top was over 0.1 eV lower (about 14% of a typical barrier) in 24, and that much higher in 11. Only 10 of the lower ones were converged saddles that lead to the products, and those were at most 0.5 eV lower.", "As a test of the program alone, VASP made r²SCAN+rVV10 single points on the same structures for 1099 steps of smaller fragments without spin. Its barriers differed from our DFT code's by a mean 0.004 eV (0.6% of their mean size), and by at most 0.03."], "outcome": "The top is a saddle that was converged on DFT's forces, with a negative curvature along its mode. DFT relaxations from its two sides gave the structures before and after it. Those could stop at 0.05 eV/Å, so either may be a shelf and no true minimum.", "top_above_the_reactants_eV": {"rev-vdW-DF2": 1.4, "r²SCAN+rVV10": 1.39, "optB88-vdW": 1.48, "RPBE": 1.45, "range": "0.09 eV, 6% of their mean size (0.09 eV without RPBE)"}, "reaction_energy_eV": {"rev-vdW-DF2": 0.38, "r²SCAN+rVV10": 0.28, "optB88-vdW": 0.42, "RPBE": 0.42, "range": "0.14 eV, 37% of their mean size (0.14 eV without RPBE)", "signs": "agree"}, "rates": {"about": "By transition-state theory, at kT/h over the highest in free energy of the top and the two sides, with no tunnelling, diffusion or count of equivalent paths. Where two fragments meet, a constant is per site, and is to be multiplied by both coverages. The adsorbate's atoms vibrate harmonically on a rigid slab, with imaginary modes and those under 50 cm⁻¹ raised to that, which understates the entropy of what is loosely bound.", "°C": [200, 300, 400], "forward": {"rev-vdW-DF2_zero_point_change_to_the_top_eV": -0.19, "rev-vdW-DF2_prefactor_over_the_top_at_300_°C_per_s": "9.6e+12", "log10_rate_constant_per_s": {"rev-vdW-DF2": [0.0, 2.3, 4.0], "r²SCAN+rVV10": [0.0, 2.4, 4.0], "optB88-vdW": [-0.9, 1.6, 3.4], "RPBE": [-0.6, 1.8, 3.6], "range": [0.9, 0.8, 0.6], "range_without_RPBE": [0.9, 0.8, 0.6]}}, "backward": {"rev-vdW-DF2_zero_point_change_to_the_top_eV": -0.12, "rev-vdW-DF2_prefactor_over_the_top_at_300_°C_per_s": "4.4e+12", "log10_rate_constant_per_s": {"rev-vdW-DF2": [3.1, 4.8, 6.0], "r²SCAN+rVV10": [2.0, 3.9, 5.2], "optB88-vdW": [2.7, 4.4, 5.6], "RPBE": [2.9, 4.6, 5.8], "range": [1.1, 0.9, 0.8], "range_without_RPBE": [1.1, 0.9, 0.8]}}}, "in_rev-vdW-DF2": {"apart": {"CCHCHCHCO*": "C to 3 Co; C to 1 Co (×3); C to 2 Co; O to 2 Co", "O*": "O to 3 Co", "CCHCCHCO*": "C to 3 Co (×3); C to 1 Co (×2); O to 1 Co", "OH*": "O to 3 Co"}, "along_the_path": {"before": {"eV_against_the_top_on_the_structures_mesh": -0.64, "parting_C4–H5_Å": 1.11, "forming_H5–O10_Å": 2.08, "bonded": "C to 3 Co (×2); C to 1 Co (×2); C to 2 Co; O to 1 Co; O to 3 Co"}, "top": {"eV_against_the_top_on_the_structures_mesh": 0.0, "parting_C4–H5_Å": 1.45, "forming_H5–O10_Å": 1.28, "bonded": "C to 3 Co (×2); C to 1 Co (×2); C to 2 Co; H to 1 Co; O to 1 Co; O to 3 Co"}, "after": {"eV_against_the_top_on_the_structures_mesh": -0.73, "parting_C4–H5_Å": 2.87, "forming_H5–O10_Å": 0.97, "bonded": "C to 3 Co (×3); C to 1 Co (×2); O to 1 Co; O to 3 Co"}}, "at_the_top": {"bonds_to_the_slab_Å": {"C1–Co(s)": [1.86, 1.86, 1.93], "C2–Co(s)": [2.09], "C4–Co(s)": [2.06, 2.26], "H5–Co(s)": [1.77], "C6–Co(s)": [2.14], "C8–Co(s)": [1.95, 2.11, 2.25], "O9–Co(s)": [1.97], "O10–Co(s)": [1.89, 1.9, 2.14]}, "own_bonds_Å": {"C1–C2": 1.42, "C2–C4": 1.45, "C4–C6": 1.43, "C6–C8": 1.44, "C8–O9": 1.29}, "bader_charge_e": -2.09, "bader_charges_e": {"C1": -0.51, "C2": -0.08, "C4": -0.33, "C6": -0.1, "C8": 0.42, "O9": -1.03, "O10": -0.97}, "work_function_eV": {"clean": 5.21, "with_it": 5.01}, "d_band_centre_of_the_bonded_atoms_when_clean_eV": -1.39, "moment_of_the_cell_μB": {"clean": 106.89, "with_it": 103.52}, "largest_move_of_a_slab_atom_Å": 0.12, "wavenumbers_cm-1": "1521i 144 177 198 283 304 307 331 355 384 418 448 461 492 506 530 632 788 821 1052 1063 1089 1120 1165 1274 1319 1347 1403 3004 3006", "structure_Å": "C1 0.00 0.00 1.21; C2 -0.26 1.11 2.05; H3 0.43 1.41 2.85; C4 -1.40 1.93 1.69; H5 -2.66 1.22 1.70; C6 -1.54 3.29 2.13; H7 -0.90 3.71 2.92; C8 -2.56 4.13 1.56; O9 -2.76 5.34 1.96; O10 -3.77 0.65 1.39; Co(s) 0.07 1.52 0.02; Co(s) 1.30 -0.67 0.06; Co(s) -1.21 -0.76 0.01; Co(s) -2.41 1.46 -0.04; Co(s) -1.17 3.64 0.05; Co(s) -2.45 5.81 0.08; Co(s) -3.67 3.61 0.05; Co(s) -4.91 1.48 0.12; Co(s) -3.65 -0.73 0.09"}}, "doubts": ["Some of these results are doubtful; see the notes after them."], "notes_on_the_results": {"doubts": ["CCHCHCHCO* changes the cell's moment by -3.4 μB in rev-vdW-DF2, but by -1.3 in r²SCAN+rVV10, so their magnetic states may differ.", "CCHCCHCO* changes the cell's moment by -3.8 μB in rev-vdW-DF2, but by -1.6 in r²SCAN+rVV10, so their magnetic states may differ.", "The top changes the cell's moment by -3.4 μB in rev-vdW-DF2, but by -0.3 in r²SCAN+rVV10, so their magnetic states may differ."]}, "run_times": ["a search for a fragment's poses with the learned potential PET-MAD (73 atoms): 609 s on 16 vCPUs (AMD EPYC).", "a search for a step's saddles with the learned potential PET-MAD (74 atoms): 1,325 s on 16 vCPUs (Intel Xeon).", "rev-vdW-DF2 search for a saddle and its ends in our DFT code, with the learned potential PET-MAD choosing the steps, 2 runs (74 atoms): 564 to 1,323 s each on 16 vCPUs (AMD EPYC).", "rev-vdW-DF2 relaxation of a slab in our DFT code (64 atoms): 82 s on 16 vCPUs (Intel Xeon).", "rev-vdW-DF2 single point on a slab in our DFT code, with a search for lower electronic states, 3 runs (64 to 74 atoms): 138 to 308 s each on 16 vCPUs (Intel Xeon).", "r²SCAN+rVV10 single point on a slab in our DFT code, with a search for lower electronic states, 2 runs (64 to 74 atoms): 241 to 336 s each on 16 vCPUs (AMD EPYC).", "optB88-vdW single point on a slab in our DFT code, with a search for lower electronic states, 2 runs (64 to 74 atoms): 226 to 277 s each on 16 vCPUs (Intel Xeon).", "RPBE single point on a slab in our DFT code, with a search for lower electronic states, 2 runs (64 to 74 atoms): 124 to 192 s each on 16 vCPUs (AMD EPYC, Intel Xeon).", "searches for saddles and their ends with a learned potential, and not DFT (74 atoms): 15 s on one shared H100.", "rev-vdW-DF2 force constants of an adsorbate by finite differences in our DFT code, 2 runs (74 atoms): 652 to 1,154 s each on 16 vCPUs (AMD EPYC, Intel Xeon)."]}